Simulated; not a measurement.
{"formula": "Hf8In", "space_group": "I4/mmm", "property": "optical response and colour of a metal", "method": {"name": "r²SCAN", "program": "dft", "known_error": "In our tests on 21 metals, its reflectance near 633 nm missed the measured one by 4 percentage points in the median, but by 19 to 28 in copper, TiN and AuAl₂, and in an earlier test by 38 in VN."}, "notes": ["The spectrum is that of independent particles, without local fields or spin–orbit coupling. The free electrons' damping isn't calculated, but taken as 0.1 eV. The transitions between bands are smeared by 0.1 eV, and their lifetimes, which would smooth peaks and dips, are left out.", "A reflectance is a flat surface's at normal incidence, and the colour is that of its mirror reflection in daylight. They and ε are means over polarisations. The film is free-standing and has that mean ε, and the sunlight is AM1.5G. The sphere is far smaller than the wavelength, and a value for a range is a mean over photon energy.", "The lowest plasmon is taken as the first energy at which ε₁ rises through zero with an ε₂ under 2, or under 5 if that zero is sharp. The strongest peak of energy loss can lie far higher. Over 8 eV ε₁ often grazes zero, so the plasmon can be many eV wide, and another zero could have counted. Its energy hasn't been tested against measurement."], "values": {"unscreened_plasma_energy_of_free_electrons_eV": 2.73, "polarisation_of_plasmon_and_onset": "none, as they are those of the mean ε", "lowest_plasmon_eV": 16.66, "interband_onset_eV": null, "reflectance_percent": {"450 nm": 49, "550 nm": 53, "633 nm": 57, "650 nm": 58}, "permittivity_at_633_nm": {"ε1": -3.7, "ε2": 20}, "interband_ε2": {"0.5 eV": 71, "0.75 eV": 64, "1 eV": 44, "1.25 eV": 38, "1.5 eV": 30, "2 eV": 19, "3 eV": 13, "5 eV": 9.0}, "plasmonic_quality_−ε1/ε2_at_633_nm": 0.18, "colour_CIELAB": {"L*": 78, "a*": 1, "b*": 5, "C*": 5}, "sunlight_absorbed_by_an_opaque_piece_percent": 40, "daylight_through_a_10_nm_film_percent": 25, "width_of_hyperbolic_range_eV": 0.0, "absorption_of_a_small_sphere_in_water_um2_per_um3": {"400 to 700 nm": 16, "700 to 1350 nm": 4.5}, "mean_interband_ε2_from_800_to_2500_nm": 48}, "structure": {"cell": {"a": 9.574, "c": 4.352}, "sites": [["Hf", "8h", 0.331, 0.331, 0], ["Hf", "8i", 0.3356, 0, 0], ["In", "2a", 0, 0, 0]], "relaxed_in": "r²SCAN", "starting_structure": "a calculated one from the Alexandria database"}, "ground_state": {"method": "r²SCAN", "program": "dft", "energy_above_hull_meV_per_atom": 19, "magnetic_order": "none"}, "notes_on_the_results": {"notes": ["The mean ε₁ first rises through zero at 0.49 eV, but with an ε₂ of 79 that is too damped to count as a plasmon. The lowest zero that is sharp, or has little loss, is the plasmon at 16.66 eV.", "The mean ε₂ of the transitions between bands is already over 1 at 0.3 eV, the lowest energy that is looked at, so no onset is given. A clear window, in which it stays under 1 just above the plasmon, is looked for only where the plasmon lies under 5 eV.", "At 633 nm, depending on the polarisation, it reflects 59% across c and 53% along c, a contrast of 6 points.", "The absorption of a small sphere of it in water has no strong, clear peak between 0.5 and 5 eV, but rises to 58 μm² per μm³ by 5 eV. The sphere's plasmon needs ε₁ near −3.5 and a small ε₂.", "From 3.38 eV to 3.95 eV, ε₁ is negative for one polarisation and positive for another, and that is the widest of several such stretches. But to count as hyperbolic it has to be larger in size than ε₂ in both, and no such range is 0.05 eV wide. Within that stretch it comes nearest at 3.72 eV, where ε is −2.6 + 12i across c and 1.7 + 13i along c."]}, "run_times": {"this_property": ["r²SCAN single point with independent-particle optics (9 atoms, 320 k-points, 80-point k-mesh for the optics, 209 bands, k·p interpolation between the k-points): 51 s on 4 vCPUs (AMD EPYC)."]}}